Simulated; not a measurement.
{"formula": "La2Pd9Bi", "space_group": "P4/mmm", "property": "electric field gradients and quadrupole couplings", "method": {"name": "r²SCAN", "program": "dft", "known_error": "In our tests on 74 crystals, 83 quadrupole couplings of various elements lay typically 10% from the measured ones, and within 25% four times in five, though small ones can be far off."}, "notes": ["Spin–orbit coupling is left out, which can move the gradients at and beside Bi. In our tests it moved some heavy elements' by next to nothing, and Bi's in Bi₂Se₃ by over half."], "caution": "Some of these results are doubtful; see the notes after them.", "values": {"sites": null}, "structure": {"cell": {"a": 4.183, "c": 12.419}, "sites": [["La", "2g", 0, 0, 0.3314], ["Pd", "1c", 0.5, 0.5, 0], ["Pd", "2e", 0, 0.5, 0.5], ["Pd", "2h", 0.5, 0.5, 0.3262], ["Pd", "4i", 0, 0.5, 0.1594], ["Bi", "1a", 0, 0, 0]], "relaxed_in": "r²SCAN", "starting_structure": "a calculated one from the Alexandria database"}, "ground_state": {"method": "r²SCAN", "program": "dft", "energy_above_hull_meV_per_atom": 35, "magnetic_order": "none"}, "notes_on_the_results": {"notes": ["The gradients are for atoms at rest. Vzz is the tensor's principal value of largest size, in 10²¹ V/m², and η its asymmetry. C_Q is the size of eQVzz/h, for ²⁰⁹Bi, which has spin 9/2 and Q = −422 mb (arXiv:2503.19488). A site's number counts its element's sites in the structure's order. None is given as a value, since a gradient at Bi didn't settle.", "The gradient at Bi didn't settle, since its Vzz of about −2.76 changes by 1.00 on a coarser mesh of k-points.", "Vzz at other sites: La +1.17, Pd1 −9.79, Pd2 −13.2, Pd3 −12.9, Pd4 −10.8.", "At another element's site that isn't called unsure, a coarser mesh of k-points may change the gradient by up to a quarter, or by 0.04 × 10²¹ V/m² where it is small.", "The remaining notes are on the crystal's structure and ground state.", "The crystal lies 35 meV per atom above another structure of this formula, one from our own calculations in space group Amm2."]}, "run_times": {"this_property": ["r²SCAN single point with electric field gradients (12 atoms, 864 k-points, 800 eV cutoff): 40 s on 16 vCPUs (AMD EPYC).", "r²SCAN single point with electric field gradients (12 atoms, 392 k-points, 800 eV cutoff): 1.7 min on 4 vCPUs (AMD EPYC).", "Together these used 17 vCPU-minutes."]}}